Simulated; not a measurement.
{"formula": "Sc4NbRh5", "space_group": "P4/mmm", "property": "relaxed structure and formation energy", "method": {"name": "r²SCAN", "program": "dft", "known_error": "On alloys and other crystals with few anions or none in our tests, it missed measured formation enthalpies by 0.05 eV per atom and volumes by 1.5% on average. Its competing phases and elements may have used any of our builds. Put on one zero, their energies agreed within 0.13 meV per atom in nine of ten, but about one magnetic run in fifty ended in another state."}, "notes": ["A learned potential took the relaxation's first steps, and DFT finished it. No distortion of lower symmetry was looked for, except any that an order of spins or orbitals brings, so the crystal may be unstable against one.", "The hull is built from a list of measured and predicted phases of these elements, in the same method. Most of those were relaxed by a learned potential and then loosely by DFT, which in a few left the potential's cell as it was.", "In our tests the cohesive energies of 22 transition metals missed by 0.4 eV per atom on average, and a compound carries its elements' errors in proportion.", "The states at the Fermi level are averaged over about 0.1 eV.", "A label such as Sc1 counts that element's sites, in the structure's order.", "The formation energy is relative to hcp Sc (ferromagnetic in r²SCAN, unlike the real metal; the moments lower that metal by about 40 meV per Sc atom), bcc Nb and fcc Rh.", "Our list of phases has no other structure of this formula, so none was compared."], "values": {"formation_energy_eV_per_atom": -0.899, "energy_above_hull_meV_per_atom": 51, "cohesive_energy_eV_per_atom": 5.87, "band_gap_eV": 0.0, "states_at_fermi_level_per_eV_per_atom": 0.59, "unenhanced_sommerfeld_coefficient_mJ_per_K2_per_mol_of_atoms": 1.38, "density_g_per_cm3": 7.98, "volume_Å3_per_atom": 16.38, "magnetic_order": "none", "dimensions_of_bonding": 3, "is_polar": false, "nearest_neighbours_Å": {"Sc–Rh": 2.76, "Nb–Rh": 2.77}, "neighbours": {"Sc1": "8 Rh (4 at 2.76 and 4 at 2.79 Å), 5 Sc (4 at 3.15 and 1 at 3.28 Å) and 1 Nb at 3.33 Å", "Sc2": "8 Rh at 2.77 Å and 6 Sc (4 at 3.15, 1 at 3.28 and 1 at 3.29 Å)", "Nb": "8 Rh at 2.77 Å, 4 Nb at 3.15 Å and 2 Sc at 3.33 Å", "Rh1": "8 Sc at 2.77 Å and 4 Rh at 3.15 Å", "Rh2": "4 Nb at 2.77 Å, 4 Sc at 2.79 Å and 4 Rh at 3.15 Å", "Rh3": "8 Sc (4 at 2.76 and 4 at 2.77 Å) and 4 Rh at 3.15 Å"}, "lowest_mixture_of_other_formulas": [{"formula": "ScRh", "space_group": "Pm-3m", "share_of_atoms": 0.8, "formation_energy_eV_per_atom": -1.075, "structure_is_from": "the Materials Project"}, {"formula": "NbRh", "space_group": "P4/mmm", "share_of_atoms": 0.2, "formation_energy_eV_per_atom": -0.452, "structure_is_from": "the Materials Project"}], "energy_above_that_mixture_meV_per_atom": 51}, "structure": {"cell": {"a": 3.151, "c": 16.497}, "sites": [["Sc", "2g", 0, 0, 0.2016], ["Sc", "2g", 0, 0, 0.4004], ["Nb", "1a", 0, 0, 0], ["Rh", "1d", 0.5, 0.5, 0.5], ["Rh", "2h", 0.5, 0.5, 0.1], ["Rh", "2h", 0.5, 0.5, 0.3002]], "relaxed_in": "r²SCAN", "before_relaxation": {"source": "a calculated one from the Alexandria database", "space_group": "P4/mmm", "cell": {"a": 3.166, "c": 16.626}, "sites": [["Sc", "2g", 0, 0, 0.2008], ["Sc", "2g", 0, 0, 0.4002], ["Nb", "1a", 0, 0, 0], ["Rh", "1d", 0.5, 0.5, 0.5], ["Rh", "2h", 0.5, 0.5, 0.1009], ["Rh", "2h", 0.5, 0.5, 0.3004]]}}, "notes_on_the_results": {"notes": ["No lower state came from starting with parallel or opposed spins."]}, "run_times": {"relaxation_and_ground_state": ["The learned potential PET-MAD, first guess at the structure, which DFT may not use (10 atoms): 11 s on 4 vCPUs (AMD EPYC).", "r²SCAN single point, 6 runs (10 atoms): from 10 s (256 k-points, light settings) to 21 s (256 k-points, spin-polarised, light settings) on 4 vCPUs (AMD EPYC), summing to 96 s.", "r²SCAN single point, 4 runs (20 atoms, 128 k-points, spin-polarised, light settings): 11 to 16 s each on 16 vCPUs (AMD EPYC), summing to 54 s.", "r²SCAN relaxation, 2 runs (10 atoms): 14 s (512 k-points, 5 steps) and 15 s (256 k-points, 7 steps) on 16 vCPUs (AMD EPYC).", "r²SCAN single point with band energies (10 atoms, 324 k-points, bands at 162 k-points): 10 s on 16 vCPUs (AMD EPYC).", "Together these used 32 vCPU-minutes."]}}